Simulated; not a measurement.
{"formula": "La5NbN6", "space_group": "C2/m", "property": "relaxed structure and formation energy", "method": {"name": "r²SCAN", "program": "dft", "known_error": "On compounds other than oxides and halides in our tests, it missed measured formation enthalpies by 0.06 eV per atom and volumes by 1.6% on average. Its competing phases and elements may have used any of our builds. Put on one zero, their energies agreed within 0.13 meV per atom in nine of ten, but about one magnetic run in fifty ended in another state."}, "notes": ["A learned potential took the relaxation's first steps, and DFT finished it. No distortion of lower symmetry was looked for, except any that an order of spins or orbitals brings, so the crystal may be unstable against one.", "The hull is built from a list of measured and predicted phases of these elements, in the same method. Most of those were relaxed by a learned potential and then loosely by DFT, which in a few left the potential's cell as it was.", "In our tests the cohesive energies of 22 transition metals missed by 0.4 eV per atom on average, and a compound carries its elements' errors in proportion.", "The states at the Fermi level are averaged over about 0.1 eV.", "A label such as La1 counts that element's sites, in the structure's order.", "The formation energy is relative to double hcp La, bcc Nb and N₂ molecules.", "Our list of phases has no other structure of this formula, so none was compared."], "values": {"formation_energy_eV_per_atom": -1.455, "energy_above_hull_meV_per_atom": 53, "cohesive_energy_eV_per_atom": 6.02, "band_gap_eV": 0.0, "states_at_fermi_level_per_eV_per_atom": 0.24, "unenhanced_sommerfeld_coefficient_mJ_per_K2_per_mol_of_atoms": 0.58, "density_g_per_cm3": 7.29, "volume_Å3_per_atom": 16.55, "magnetic_order": "none", "dimensions_of_bonding": 3, "is_polar": false, "nearest_neighbours_Å": {"Nb–N": 2.21, "La–N": 2.5}, "neighbours": {"La1": "6 N (4 at 2.56 and 2 at 2.81 Å), 10 La (8 at 3.59 and 2 at 3.66 Å) and 2 Nb at 3.60 Å [LaN₆ octahedron, angles 75 to 105°]", "La2": "6 N (2 at 2.50, 2 at 2.55 and 2 at 2.93 Å), 10 La at 3.53 to 3.66 Å and 2 Nb at 3.57 Å [LaN₆ octahedron, uneven bonds, angles 77 to 97°]", "La3": "6 N (2 at 2.57, 2 at 2.59 and 2 at 2.61 Å), 9 La at 3.59 to 3.63 Å and 3 Nb (1 at 3.61 and 2 at 3.62 Å) [LaN₆ octahedron, angles 75 to 98°]", "Nb": "6 N (4 at 2.21 and 2 at 2.26 Å) and 12 La at 3.57 to 3.62 Å [NbN₆ octahedron]", "N1": "1 Nb at 2.26 Å and 5 La (2 at 2.50, 2 at 2.61 and 1 at 2.81 Å)", "N2": "1 Nb at 2.21 Å and 5 La (4 at 2.55 to 2.59 and 1 at 2.93 Å)"}, "lowest_mixture_of_other_formulas": [{"formula": "LaN", "space_group": "I4mm", "share_of_atoms": 0.708, "formation_energy_eV_per_atom": -1.531, "structure_is_from": "our own calculations"}, {"formula": "La3Nb2N6", "space_group": "I4/mmm", "share_of_atoms": 0.229, "formation_energy_eV_per_atom": -1.561, "structure_is_from": "the Materials Project"}, {"formula": "Nb2N", "space_group": "P-31m", "share_of_atoms": 0.062, "formation_energy_eV_per_atom": -1.052, "structure_is_from": "the Materials Project"}], "energy_above_that_mixture_meV_per_atom": 53}, "structure": {"cell": {"a": 6.252, "b": 10.851, "c": 6.2, "beta": 109.25}, "sites": [["La", "2a", 0, 0, 0], ["La", "4g", 0, 0.3373, 0], ["La", "4h", 0, 0.1675, 0.5], ["Nb", "2d", 0, 0.5, 0.5], ["N", "4i", 0.2841, 0, 0.7303], ["N", "8j", 0.2169, 0.357, 0.7184]], "relaxed_in": "r²SCAN", "before_relaxation": {"source": "a calculated one from the Alexandria database", "space_group": "C2/m", "cell": {"a": 6.267, "b": 10.873, "c": 6.217, "beta": 109.37}, "sites": [["La", "2a", 0, 0, 0], ["La", "4g", 0, 0.3376, 0], ["La", "4h", 0, 0.1674, 0.5], ["Nb", "2d", 0, 0.5, 0.5], ["N", "4i", 0.282, 0, 0.7323], ["N", "8j", 0.2193, 0.3555, 0.7203]]}}, "notes_on_the_results": {"notes": ["Through their 6 N, La1 and La2 each share edges with 10 La and 2 Nb, and corners with 4 La (La–N–La 165 to 168°) and 2 Nb. Through its 6 N, La3 shares edges with 9 La and 3 Nb, and corners with 6 La (La–N–La 165 to 168°). Through its 6 N, Nb shares edges with 12 La, and corners with 6 La.", "The LaN in the mixture lies 12 meV per atom below a measured form, which is in space group Fm-3m (COD 1537959).", "No lower state came from starting with parallel spins."]}, "run_times": {"relaxation_and_ground_state": ["The learned potential PET-MAD, first guess at the structure, which DFT may not use (12 atoms): 13 s on 4 vCPUs (AMD EPYC).", "r²SCAN single point, 2 runs (12 atoms): 11 s (60 k-points, spin-polarised) and 15 s (192 k-points, light settings) on 4 vCPUs (AMD EPYC).", "r²SCAN single point, 3 runs (12 atoms): from 11 s (192 k-points, spin-polarised, light settings) to 15 s (8×8×8 k-mesh) on 16 vCPUs (AMD EPYC), summing to 37 s.", "r²SCAN relaxation (12 atoms, 6×6×6 k-mesh, 5 steps): 12 s on 16 vCPUs (AMD EPYC).", "r²SCAN single point with band energies (12 atoms, 240 k-points, bands at 306 k-points): 19 s on 16 vCPUs (AMD EPYC).", "Together these used 21 vCPU-minutes."]}}